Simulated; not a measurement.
{"formula": "KNaGdTaO5", "space_group": "P4/nmm", "property": "band gap", "method": {"name": "HSE06, without phonons or spin–orbit coupling, but for the values that name the coupling", "program": "dft"}, "notes": ["That is with the moments along c, and is only an estimate, since a magnet's band edges may be other states in the two methods.", "The remaining notes are on the crystal's structure and ground state.", "r²SCAN can choose the wrong magnetic order, or give one to a crystal that really has none."], "caution": "The crystal's structure or ground state is in some doubt; see the notes after the results.", "values": {"band_gap_eV": 4.86, "gap_type": "direct", "valence_top_at": "Z", "conduction_bottom_at": "Z", "least_direct_gap_eV": 4.86, "band_gap_with_spin_orbit_eV": 4.85}, "structure": {"origin_choice": 2, "cell": {"a": 5.666, "c": 8.215}, "sites": [["K", "2a", 0.75, 0.25, 0], ["Na", "2c", 0.25, 0.25, 0.2413], ["Gd", "2b", 0.75, 0.25, 0.5], ["Ta", "2c", 0.25, 0.25, 0.7394], ["O", "2c", 0.25, 0.25, 0.9641], ["O", "8j", 0.018, 0.018, 0.6677]], "relaxed_in": "r²SCAN", "starting_structure": "a calculated one from the Materials Project"}, "ground_state": {"method": "r²SCAN", "program": "dft", "energy_above_hull_meV_per_atom": 0, "band_gap_eV": 3.72, "band_gap_with_spin_orbit_eV": 3.7, "magnetic_order": "ferromagnetic", "kind_of_order_is_decided_in_this_method": false}, "notes_on_the_results": {"notes": ["Both edges belong to the majority spin.", "The valence bands are as high at Γ, to within 0.01 eV.", "The gap with spin–orbit coupling is HSE06's, less the 0.01 eV that the coupling takes from the gap in r²SCAN on this structure.", "The remaining notes are on the crystal's structure and ground state.", "The magnetic order is undecided, since the lowest states are too close to rank with confidence.", "The gap depends on the order: in r²SCAN and on the same k-points, another state, with opposed spins and no net moment, has a gap that is 0.31 eV wider."], "on_the_method": {"known_error": "In our tests on 35 oxides of early transition metals to which it gave over 4 eV, HSE06's gap was always wider than the measured one, mostly an edge of absorption, by 1.0 eV on average."}}, "run_times": {"this_property": ["HSE06 single point (18 atoms, 32 k-points, spin-polarised): 40 s on 16 vCPUs (AMD EPYC)."]}}